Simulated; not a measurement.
{"formula": "Ca2Co3As4", "space_group": "P-4m2", "property": "plasma frequency and Fermi velocity", "method": {"name": "r²SCAN", "program": "The DFT code and BoltzTraP2 26.3.1", "known_error": "In our tests on 28 metals, its plasma frequencies missed the measured ones by 13% in the median and were mostly too high, most of all in the magnets Fe and FeSn, at 1.7 and 2.6 times the measured."}, "notes": ["BoltzTraP2 interpolated the bands from 135 irreducible k-points. The sums over the Fermi surface are at 300 K, without spin–orbit coupling. The plasma frequency is Drude's, unscreened. All electrons are taken to have one mean free path λ, which isn't calculated. Correlations that make electrons heavier are left out.", "These are the figures of the magnetic order that is given, and can change much with that order.", "The remaining notes are on the crystal's structure and ground state.", "r²SCAN puts the magnetic metals Cr, Fe and Co too low in energy beside many of their compounds, so one that has been made can seem unstable, most of all where that element is among its competing phases.", "r²SCAN can give a metal moments that are too large, or that the real one lacks, and can choose the wrong order."], "structure": {"cell": {"a": 4.003, "c": 9.813}, "sites": [["Ca", "2g", 0, 0.5, 0.2594], ["Co", "1a", 0, 0, 0], ["Co", "1b", 0.5, 0.5, 0], ["Co", "1c", 0.5, 0.5, 0.5], ["As", "2g", 0, 0.5, 0.6075], ["As", "2g", 0, 0.5, 0.8812]], "relaxed_in": "r²SCAN", "starting_structure": "a calculated one, made by putting other elements into a structure from the Materials Project or the Crystallography Open Database and relaxing it with the learned potential PET-OMat"}, "values": {"plasma_frequency_eV": 3.76, "rms_fermi_velocity_1e5_m_per_s": 4.37, "resistivity_times_mean_free_path_1e-16_ohm_m2": 16.2, "lowest_plasma_frequency_eV": 3.47, "highest_plasma_frequency_eV": 3.89, "resistivity_times_mean_free_path_along_best_axis_1e-16_ohm_m2": 14.6, "resistivity_times_mean_free_path_along_worst_axis_1e-16_ohm_m2": 20.6, "spin_polarisation_of_current_percent": 31}, "ground_state": {"method": "r²SCAN", "program": "dft", "energy_above_hull_meV_per_atom": 56, "magnetic_order": "ferromagnetic"}, "notes_on_the_results": {"notes": ["The plasma frequency is 3.89 eV in the ab plane and 3.47 along c, with a root mean square of 3.76.", "The resistivity times λ is 14.6 × 10⁻¹⁶ Ω m² in the ab plane and 20.6 along c, with a harmonic mean of 16.2.", "The mean plasma frequency is 3.04 eV for the majority spin and 2.21 eV for the minority spin, which add in squares. In these sums the two spins have 0.23 and 0.26 states per eV and atom, with root-mean-square velocities of 5.13 and 3.55 × 10⁵ m/s. With one relaxation time, the current's spin polarisation is 31%, in favour of the majority spin."]}, "run_times": {"this_property": ["r²SCAN single point with band energies, 3 runs (9 atoms, 576 k-points, spin-polarised): from 15 s (bands at 60 k-points) to 2.0 min (bands at 320 k-points) on 16 vCPUs, summing to 2.9 min.", "BoltzTraP2, band interpolation and Boltzmann transport, 2 runs (9 atoms, 12 bands): 7 s (60 irreducible k-points) and 9 s (135 irreducible k-points) on 4 vCPUs (AMD EPYC).", "Together these used 48 vCPU-minutes."]}}